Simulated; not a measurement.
{"formula": "Zr3RhCu2Al3", "space_group": "P-62m", "property": "relaxed structure and formation energy", "method": {"name": "r²SCAN", "program": "dft", "known_error": "On alloys and other crystals with few anions or none in our tests, it missed measured formation enthalpies by 0.05 eV per atom and volumes by 1.5% on average. Its competing phases and elements may have used any of our builds. Put on one zero, their energies agreed within 0.13 meV per atom in nine of ten, but about one magnetic run in fifty ended in another state."}, "notes": ["A learned potential took the relaxation's first steps, and DFT finished it. No distortion of lower symmetry was looked for, except any that an order of spins or orbitals brings, so the crystal may be unstable against one.", "The hull is built from a list of measured and predicted phases of these elements, in the same method. Most of those were relaxed by a learned potential and then loosely by DFT, which in a few left the potential's cell as it was.", "In our tests the cohesive energies of 22 transition metals missed by 0.4 eV per atom on average, and a compound carries its elements' errors in proportion.", "The states at the Fermi level are averaged over about 0.1 eV.", "The formation energy is relative to ω-Zr (lower in r²SCAN than its usual form), fcc Rh, fcc Cu and fcc Al.", "Our list of phases has no other structure of this formula, so none was compared."], "structure": {"cell": {"a": 6.56, "c": 4.052}, "sites": [["Zr", "3f", 0.4181, 0, 0], ["Rh", "1a", 0, 0, 0], ["Cu", "2d", "1/3", "2/3", 0.5], ["Al", "3g", 0.7539, 0, 0.5]], "relaxed_in": "r²SCAN", "before_relaxation": {"source": "a calculated one from the Open Quantum Materials Database", "space_group": "P-62m", "cell": {"a": 6.668, "c": 3.941}, "sites": [["Zr", "3f", 0.4172, 0, 0], ["Rh", "1a", 0, 0, 0], ["Cu", "2d", "1/3", "2/3", 0.5], ["Al", "3g", 0.7516, 0, 0.5]]}}, "values": {"formation_energy_eV_per_atom": -0.641, "energy_above_hull_meV_per_atom": 0, "cohesive_energy_eV_per_atom": 5.2, "band_gap_eV": 0.0, "states_at_fermi_level_per_eV_per_atom": 0.71, "unenhanced_sommerfeld_coefficient_mJ_per_K2_per_mol_of_atoms": 1.67, "density_g_per_cm3": 6.43, "volume_Å3_per_atom": 16.78, "magnetic_order": "none", "dimensions_of_bonding": 3, "is_polar": false, "nearest_neighbours_Å": {"Cu–Al": 2.52, "Rh–Al": 2.59, "Zr–Rh": 2.74}, "neighbours": {"Zr": "1 Rh at 2.74 Å, 4 Cu at 2.82 Å, 6 Al (2 at 2.99 and 4 at 3.13 Å) and 4 Zr at 3.41 Å", "Rh": "6 Al at 2.59 Å and 3 Zr at 2.74 Å", "Cu": "3 Al at 2.52 Å and 6 Zr at 2.82 Å", "Al": "2 Cu at 2.52 Å, 2 Rh at 2.59 Å, 2 Al at 2.80 Å and 6 Zr (2 at 2.99 and 4 at 3.13 Å)"}, "shortest_distances_of_other_pairs_Å": {"Cu–Cu": 3.79}, "lowest_mixture_of_other_formulas": [{"formula": "ZrCuAl", "space_group": "P-62m", "share_of_atoms": 0.667, "formation_energy_eV_per_atom": -0.475, "structure_is_from": "Alexandria"}, {"formula": "ZrRhAl", "space_group": "P-62m", "share_of_atoms": 0.333, "formation_energy_eV_per_atom": -0.918, "structure_is_by_analogy": true}], "energy_above_that_mixture_meV_per_atom": -18}, "notes_on_the_results": {"notes": ["The relaxed crystal is itself among the listed phases, one from OQMD.", "No lower state came from starting with parallel or opposed spins."]}, "run_times": {"relaxation_and_ground_state": ["The learned potential PET-MAD, first guess at the structure, which DFT may not use (9 atoms): 11 s on 4 vCPUs (AMD EPYC).", "r²SCAN single point, 11 runs: from 7 s (9 atoms, 243 k-points, light settings) to 33 s (9 atoms, 243 k-points, spin-polarised, light settings) on 4 vCPUs (AMD EPYC), summing to 3.1 min.", "r²SCAN single point, 3 runs (18 atoms, spin-polarised, light settings): from 18 s (180 k-points) to 22 s (162 k-points) on 16 vCPUs (AMD EPYC), summing to 59 s.", "r²SCAN relaxation (9 atoms, 324 k-points, 5 steps): 20 s on 4 vCPUs (AMD EPYC).", "r²SCAN single point with band energies (9 atoms, 360 k-points, bands at 134 k-points): 20 s on 4 vCPUs (AMD EPYC).", "Together these used 32 vCPU-minutes."]}}